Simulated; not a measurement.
{"fragment": "CH3C(N)NCO", "formula": "C3H3N2O", "face": "Cu(111)", "about": "Part of a network of reactions for the thermal atomic layer deposition of Cu on itself. The slab was cut from the crystal at rev-vdW-DF2's lattice (a = 3.608 Å), and is 6.2 Å thick, with its lowest 50% of atoms held. In rev-vdW-DF2's tests of this slab with Cl, CO and an adatom, a finer k-mesh than the energies' moved an energy of adsorption by up to 0.02 eV (1.4%), a wider cell (where the site was the same) by 0.03 eV (2.2%), and more held layers by 0.04 eV (3.0%), where the percentages are of those energies' mean size.", "method": "Plane-wave PAW DFT. rev-vdW-DF2 made the structures and vibrations, from starts that learned potentials proposed, and r²SCAN+rVV10, optB88-vdW and RPBE are single points on those structures. optB88-vdW is close kin to rev-vdW-DF2, so their agreement shows little, and RPBE has no dispersion, so it binds large fragments too weakly. A star marks what is adsorbed. Each fragment is alone in its cell on a clean face, where a film that grows is crowded and rough. Energies are electronic, with no zero-point energy unless they say so. The slab is Cu64, with its lowest 32 atoms held, in a cell of 0.90 nm² by 22.5 Å, with a dipole correction. Its k-mesh is 2×2 shifted for structures and 4×4 shifted for energies, which are extrapolated from a Gaussian smearing of 0.2 eV. Each energy had a search for lower electronic states. rev-vdW-DF2's also tested for a magnet, and the other methods have spin only where it found one. Free molecules and solids were relaxed in rev-vdW-DF2 too, in cells and meshes of their own, and each method has one cutoff for them and the slab. Atoms count as bonded within 1.22 times the sum of their covalent radii plus 0.1 Å, and hollows of different stacking aren't told apart. Wavenumbers are with the slab held still, so by the reduced mass the stretch of a bond to one of its atoms is too low, by up to about half where that atom is much the lighter.", "search": "The learned potential PET-MAD relaxed 112 starts, which were made by docking it at random sites. It then tried 96 changes to the lowest. Another learned potential relaxed 144 more starts. DFT relaxed 5 of the proposed structures.", "known_errors": ["Against 9 binding energies of H, O and small molecules on Ru, Rh and Ir, derived from measurements, the mean absolute error was 0.33 eV (29% of the mean size) in rev-vdW-DF2, 0.49 (43%) in r²SCAN+rVV10, 0.33 (29%) in optB88-vdW and 0.29 (25%) in RPBE. In rev-vdW-DF2, all of them were too strong. RPBE's error is mostly that of NH₃ and two alkanes, which it binds too weakly or not at all. In rev-vdW-DF2, 7 differences between them of over 0.2 eV (0.61 on average) were 25% off, and 100% had the right sign. So rev-vdW-DF2 missed our pass mark (0.2 eV and 25%, with differences under 50% off and 85% right in sign). Trends between faces are barely tested. No measured case had a halogen, a precursor or a large ligand, or was on Mo or a compound.", "A random 75 early fragments were searched again, about three times as hard and from another seed. In rev-vdW-DF2 that found a state over 0.1 eV lower (3% of a mean formation energy) in 6 of them, by at most 0.8 eV. The larger ones among them had had about 50 to 65 starts on PET-MAD, where later ones have 112."], "first_starts_that_became_something_else_on_PET-MAD": {"CH3CN* + NCO*": 5, "cyclo[C(CH3)NCON]*": 1, "cyclo[C(CH3)NC(O)N]*": 1}, "formation_energy_eV": {"reaction": "3 CH4(g) + 2 NH3(g) + H2O(g) → CH3C(N)NCO* + 8.5 H2(g)", "rev-vdW-DF2": 5.23, "r²SCAN+rVV10": 5.71, "optB88-vdW": 5.0, "RPBE": 6.64, "range": "1.64 eV, 29% of their mean size (0.71 eV without RPBE)", "signs": "agree"}, "in_rev-vdW-DF2": {"bonded": "N to 3 Cu", "bonds_to_the_slab_Å": {"N6–Cu(s)": [1.94, 1.96, 2.11]}, "own_bonds_Å": {"C1–H2": 1.1, "C1–H3": 1.1, "C1–H4": 1.1, "C1–C5": 1.5, "C5–N6": 1.29, "C5–N7": 1.4, "N7–C8": 1.22, "C8–O9": 1.17}, "bader_charge_e": -0.52, "bader_charges_e": {"C1": 0.03, "H2": 0.04, "H3": 0.03, "H4": 0.04, "C5": 1.07, "N6": -1.24, "N7": -1.29, "C8": 1.88, "O9": -1.08}, "work_function_eV": {"clean": 5.02, "with_it": 4.41}, "d_band_centre_of_the_bonded_atoms_when_clean_eV": -2.44, "largest_move_of_a_slab_atom_Å": 0.12, "wavenumbers_cm-1": "23 37 52 88 94 102 196 208 253 428 517 538 549 638 795 983 998 1138 1347 1408 1409 1426 1513 2229 2940 2998 3039", "poses_and_their_eV_above_it_on_the_structures_mesh": [["N to 3 Cu", 0.0], ["N to 3 Cu", 0.05], ["N to 3 Cu; C to 1 Cu", 0.47]], "structure_Å": "C1 0.00 0.00 3.37; H2 0.63 -0.61 4.04; H3 -0.55 -0.66 2.69; H4 -0.71 0.55 4.01; C5 0.86 0.95 2.60; N6 1.08 0.88 1.33; N7 1.45 1.93 3.41; C8 2.26 2.83 3.25; O9 3.02 3.73 3.28; Cu(s) 2.26 1.76 0.07; Cu(s) 0.89 -0.59 0.06; Cu(s) -0.39 1.70 0.05"}, "run_times": ["a search for a fragment's poses with the learned potential PET-MAD (73 atoms): 768 s on 16 vCPUs (AMD EPYC).", "relaxations with a learned potential, and not DFT (73 atoms): 28 s on one shared H100.", "rev-vdW-DF2 relaxation of a slab, 6 runs (64 to 73 atoms): 33 to 681 s each on 16 vCPUs (AMD EPYC, Intel Xeon).", "rev-vdW-DF2 single point on a slab, with a search for lower electronic states, 3 runs (64 to 73 atoms): 61 to 394 s each on 16 vCPUs (AMD EPYC, Intel Xeon).", "r²SCAN+rVV10 single point on a slab, with a search for lower electronic states, 2 runs (64 to 73 atoms): 156 to 248 s each on 16 vCPUs (AMD EPYC).", "optB88-vdW single point on a slab, with a search for lower electronic states, 2 runs (64 to 73 atoms): 51 to 83 s each on 16 vCPUs (AMD EPYC).", "RPBE single point on a slab, with a search for lower electronic states, 2 runs (64 to 73 atoms): 42 to 87 s each on 16 vCPUs (AMD EPYC, Intel Xeon).", "rev-vdW-DF2 force constants of an adsorbate by finite differences in the DFT code, 2 runs (73 atoms): 425 to 457 s each on 16 vCPUs (AMD EPYC, Intel Xeon)."]}